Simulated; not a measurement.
{"step": "CH3CHCC* → CH3CCC* + H*", "face": "CoSi₂(110)", "about": "Part of a network of reactions for the thermal atomic layer deposition of CoSi2 on itself. The slab was cut from the crystal at rev-vdW-DF2's lattice (a = 5.349 Å), and is 7.6 Å thick, with its lowest 60% of atoms held and Co and Si outermost. In rev-vdW-DF2 its surface energy is 16% above that of the lowest face that was tried, (111), at chemical potentials midway between those of the film's equilibria with its two neighbouring solids. In rev-vdW-DF2's tests of this slab with Cl, CO and an adatom, a finer k-mesh than the energies' moved an energy of adsorption by up to 0.03 eV (1.8%), a wider cell (where the site was the same) by 0.02 eV (1.3%), and more held layers by 0.03 eV (1.8%), where the percentages are of those energies' mean size.", "method": "Plane-wave PAW DFT in our DFT code. rev-vdW-DF2 made the structures and vibrations, from starts that learned potentials proposed, and r²SCAN+rVV10, optB88-vdW and RPBE are single points on those structures. optB88-vdW is close kin to rev-vdW-DF2, so their agreement shows little, and RPBE has no dispersion, so it binds large fragments too weakly. A star marks what is adsorbed. Each fragment is alone in its cell on a clean face, where a film that grows is crowded and rough. Energies are electronic, with no zero-point energy unless they say so. The slab is Co30Si60, with its lowest 54 atoms held, in a cell of 1.21 nm² by 25 Å, with a dipole correction. Its k-mesh is 2×2 shifted for structures and 3×3 shifted for energies, which are extrapolated from a Gaussian smearing of 0.2 eV. Each energy had a search for lower electronic states. rev-vdW-DF2's also tested for a magnet, and the other methods have spin only where it found one. Wavenumbers are with the slab held still, so by the reduced mass the stretch of a bond to one of its atoms is too low, by up to about half where that atom is much the lighter. Reactants and products are each at their lowest found, and apart, from runs that aren't among those timed here. Atoms count as bonded within 1.22 times the sum of their covalent radii plus 0.1 Å, and hollows of different stacking aren't told apart.", "search": "The learned potential PET-MAD began 18 scans and 40 guesses with the bonds half made, and refined the lowest, which it also tried at 24 other places. Another learned potential climbed from 32 copies of the lowest tops. DFT tried 2 of the lowest paths, and a lower one may exist. Moves between sites and conformers are taken to be faster than the step. One calculator jumped between all these structures, which is the likely cause of any warning on its trajectory's energy.", "known_errors": ["Against 15 barriers of small molecules on Ru, Rh, Ir and NiAl, derived from measurements (three are those of functionals that match molecular beams, one of them RPBE), the mean absolute error was 0.41 eV (46% of the mean size) in rev-vdW-DF2, 0.50 (55%) in r²SCAN+rVV10, 0.35 (39%) in optB88-vdW and 0.16 (18%) in RPBE. On average rev-vdW-DF2 put the 7 from the gas 0.56 eV (77%) too low, the 5 splittings on the surface 0.29 eV (31%) too low and the 3 recombinations 0.28 eV (22%) too high. In rev-vdW-DF2, 29 differences between them of over 0.2 eV (0.87 on average) were 58% off, and 86% had the right sign. So rev-vdW-DF2 missed our pass mark (0.2 eV and 25%, with differences under 50% off and 85% right in sign). RPBE met it. Trends between faces are barely tested. No measured case had a halogen, a precursor or a large ligand, or was on Mo or a silicide.", "A random 162 steps were searched again on PET-MAD alone, about three times as hard and from another seed. In rev-vdW-DF2 its top was over 0.1 eV lower (about 14% of a typical barrier) in 24, and that much higher in 11. Only 10 of the lower ones were converged saddles that lead to the products, and those were at most 0.5 eV lower.", "As a test of the program alone, VASP made r²SCAN+rVV10 single points on the same structures for 1099 steps of smaller fragments without spin. Its barriers differed from our DFT code's by a mean 0.004 eV (0.6% of their mean size), and by at most 0.03."], "outcome": "The top is a saddle that was converged on DFT's forces, with a negative curvature along its mode. DFT relaxations from its two sides gave the structures before and after it. Those could stop at 0.05 eV/Å, so either may be a shelf and no true minimum.", "top_above_the_reactants_eV": {"rev-vdW-DF2": 0.69, "r²SCAN+rVV10": 0.61, "optB88-vdW": 0.81, "RPBE": 0.77, "range": "0.20 eV, 28% of their mean size (0.20 eV without RPBE)"}, "reaction_energy_eV": {"rev-vdW-DF2": 0.0, "r²SCAN+rVV10": -0.24, "optB88-vdW": 0.09, "RPBE": 0.05, "range": "0.33 eV, of values near zero (0.33 eV without RPBE)", "signs": "differ"}, "rates": {"about": "By transition-state theory, at kT/h over the highest in free energy of the top and the two sides, with no tunnelling, diffusion or count of equivalent paths. Where two fragments meet, a constant is per site, and is to be multiplied by both coverages. The adsorbate's atoms vibrate harmonically on a rigid slab, with imaginary modes and those under 50 cm⁻¹ raised to that, which understates the entropy of what is loosely bound.", "°C": [200, 300, 400], "forward": {"rev-vdW-DF2_zero_point_change_to_the_top_eV": -0.17, "rev-vdW-DF2_prefactor_over_the_top_at_300_°C_per_s": "1.0e+13", "log10_rate_constant_per_s": {"rev-vdW-DF2": [7.4, 8.4, 9.2], "r²SCAN+rVV10": [8.3, 9.2, 9.8], "optB88-vdW": [6.2, 7.4, 8.3], "RPBE": [6.6, 7.8, 8.6], "range": [2.1, 1.8, 1.5], "range_without_RPBE": [2.1, 1.8, 1.5]}}, "backward": {"rev-vdW-DF2_zero_point_change_to_the_top_eV": -0.05, "rev-vdW-DF2_prefactor_over_the_top_at_300_°C_per_s": "5.1e+12", "log10_rate_constant_per_s": {"rev-vdW-DF2": [5.8, 7.0, 7.9], "r²SCAN+rVV10": [4.1, 5.7, 6.7], "optB88-vdW": [5.6, 6.9, 7.8], "RPBE": [5.6, 6.9, 7.8], "range": [1.7, 1.3, 1.2], "range_without_RPBE": [1.7, 1.3, 1.2]}}}, "in_rev-vdW-DF2": {"apart": {"CH3CHCC*": "C to 1 Co and 2 Si; C to 1 Si (×2)", "CH3CCC*": "C to 1 Co and 1 Si (×2)", "H*": "H to 1 Co and 1 Si"}, "along_the_path": {"before": {"eV_against_the_top_on_the_structures_mesh": -0.7, "parting_C3–H4_Å": 1.11, "bonded": "C to 1 Co and 2 Si; C to 1 Si (×2)"}, "top": {"eV_against_the_top_on_the_structures_mesh": 0.0, "parting_C3–H4_Å": 1.74, "bonded": "C to 1 Co and 2 Si; C to 1 Si; C to 1 Co and 1 Si; H to 1 Co and 1 Si"}, "after": {"eV_against_the_top_on_the_structures_mesh": -0.45, "parting_C3–H4_Å": 3.06, "bonded": "C to 1 Co and 1 Si; C to 1 Si; C to 2 Si; H to 1 Co and 1 Si"}}, "at_the_top": {"bonds_to_the_slab_Å": {"C1–Co(s)": [1.9], "C1–Si(s)": [1.92, 2.34], "C2–Si(s)": [1.98], "C3–Si(s)": [1.88], "C3–Co(s)": [2.34], "H4–Co(s)": [1.61], "H4–Si(s)": [1.83]}, "own_bonds_Å": {"C1–C2": 1.33, "C2–C3": 1.44, "C3–C5": 1.51, "C5–H6": 1.1, "C5–H7": 1.1, "C5–H8": 1.1}, "bader_charge_e": -2.21, "bader_charges_e": {"C1": -0.84, "C2": -0.56, "C3": -0.68, "H4": -0.23, "C5": 0.05, "H6": 0.03, "H7": 0.02, "H8": 0.02}, "work_function_eV": {"clean": 5.09, "with_it": 4.84}, "d_band_centre_of_the_bonded_atoms_when_clean_eV": -1.17, "largest_move_of_a_slab_atom_Å": 0.27, "wavenumbers_cm-1": "649i 126 168 199 263 297 347 357 475 538 640 671 836 982 1063 1139 1348 1416 1429 1519 1540 2926 2982 3019", "structure_Å": "C1 0.00 0.00 1.00; C2 -0.46 -1.22 1.27; C3 -1.69 -1.95 1.47; H4 -2.67 -0.56 1.16; C5 -2.11 -2.40 2.85; H6 -1.28 -2.96 3.32; H7 -2.99 -3.06 2.80; H8 -2.35 -1.55 3.50; Co(s) 1.58 0.37 0.01; Si(s) 0.91 -1.92 0.02; Si(s) -0.55 1.63 0.16; Co(s) -3.50 -1.43 0.10; Si(s) -1.77 -3.02 -0.07; Si(s) -2.96 0.79 -0.04"}}, "run_times": ["a search for a fragment's poses with the learned potential PET-MAD (98 atoms): 916 s on 16 vCPUs (AMD EPYC).", "a search for a step's saddles with the learned potential PET-MAD (98 atoms): 1,202 s on 16 vCPUs (Intel Xeon).", "rev-vdW-DF2 search for a saddle and its ends in our DFT code, with the learned potential PET-MAD choosing the steps (98 atoms): 4,867 s on 16 vCPUs (Intel Xeon).", "rev-vdW-DF2 relaxation of a slab in our DFT code (90 atoms): 25 s on 16 vCPUs (AMD EPYC).", "rev-vdW-DF2 single point on a slab in our DFT code, with a search for lower electronic states, 3 runs (90 to 98 atoms): 59 to 470 s each on 16 vCPUs (AMD EPYC, Intel Xeon).", "r²SCAN+rVV10 single point on a slab in our DFT code, with a search for lower electronic states, 2 runs (90 to 98 atoms): 132 to 487 s each on 16 vCPUs (AMD EPYC, Intel Xeon).", "optB88-vdW single point on a slab in our DFT code, with a search for lower electronic states, 2 runs (90 to 98 atoms): 60 to 154 s each on 16 vCPUs (AMD EPYC, Intel Xeon).", "RPBE single point on a slab in our DFT code, with a search for lower electronic states, 2 runs (90 to 98 atoms): 35 to 38 s each on 16 vCPUs (AMD EPYC).", "searches for saddles and their ends with a learned potential, and not DFT (98 atoms): 20 s on one shared H100.", "rev-vdW-DF2 force constants of an adsorbate by finite differences in our DFT code, 2 runs (98 atoms): 489 to 973 s each on 16 vCPUs (AMD EPYC, Intel Xeon)."]}